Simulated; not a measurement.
{"formula": "Pb2Nb2O3(SeO3)4", "space_group": "C2/c", "property": "the gap, split-off energies, and Rashba and valley splittings of an insulator", "method": {"name": "a study of the band edges with spin–orbit coupling, starting from the crystal as relaxed in r²SCAN", "program": "dft", "settings": {"functional": "r2SCAN"}, "run_in": "r²SCAN with spin–orbit coupling", "as_run": ["The DFT code calculated the crystal again in r²SCAN with spin–orbit coupling, self-consistently and with no atom moved."], "in_general": "The DFT code finds the band edges self-consistently with spin–orbit coupling, on the ground state's structure. A Rashba or other linear coefficient is half the slope at which the spins' branches part, from where time reversal joins them. In r²SCAN, split-off energies lie typically 5% under the measurements in Carrier and Wei (arXiv:cond-mat/0403409). One giant Rashba splitting matches Sakano's photoemission (arXiv:1205.3005). The gaps are too narrow. The DFT code gives the levels and spins. Our own scripts take their differences and slopes, and take the crystal field out of a split-off energy by Hopfield's model."}, "notes": ["The DFT code calculated the crystal again in r²SCAN with spin–orbit coupling, self-consistently and with no atom moved.", "The crystal has an inversion, which with time reversal keeps every level twofold, so no band's spins are split."], "values": {"band_gap_with_spin–orbit_coupling_in_r²SCAN_in_eV": 3.02, "split-off_energy_of_the_valence_edge_in_r²SCAN_in_eV": null, "spin_splitting_at_the_valence_edge_in_r²SCAN_in_meV": 0, "linear_coefficient_of_the_valence_edge's_spin_splitting_in_r²SCAN_in_eV_Å": 0, "share_of_Rashba's_pattern_in_the_valence_edge's_spins_in_r²SCAN_in_%": 0, "share_of_the_valence_edge's_spins_on_one_axis_in_r²SCAN_in_%": null, "overall_share_of_the_valence_edge's_spins_on_one_axis_in_r²SCAN_in_%": null, "split-off_energy_of_the_conduction_edge_in_r²SCAN_in_eV": null, "spin_splitting_at_the_conduction_edge_in_r²SCAN_in_meV": 0, "linear_coefficient_of_the_conduction_edge's_spin_splitting_in_r²SCAN_in_eV_Å": 0, "share_of_Rashba's_pattern_in_the_conduction_edge's_spins_in_r²SCAN_in_%": 0, "share_of_the_conduction_edge's_spins_on_one_axis_in_r²SCAN_in_%": null, "overall_share_of_the_conduction_edge's_spins_on_one_axis_in_r²SCAN_in_%": null, "valley_splitting_of_the_valence_edge_in_r²SCAN_in_meV": 0}, "structure": {"cell": {"a": 26.686, "b": 7.062, "c": 7.706, "beta": 94.37}, "sites": [["Pb", "8f", 0.2033, 0.1111, 0.3125], ["Nb", "8f", 0.071, 0.492, 0.2385], ["Se", "8f", 0.0797, 0.0754, 0.5147], ["Se", "8f", 0.1888, 0.3911, 0.9384], ["O", "4e", 0, 0.4974, 0.25], ["O", "8f", 0.0747, 0.2286, 0.6891], ["O", "8f", 0.0754, 0.2236, 0.3363], ["O", "8f", 0.0753, 0.4259, 0.0149], ["O", "8f", 0.1407, 0.0221, 0.5307], ["O", "8f", 0.1485, 0.4957, 0.2866], ["O", "8f", 0.217, 0.2343, 0.813], ["O", "8f", 0.2339, 0.4373, 0.4515]], "relaxed_in": "r²SCAN", "starting_structure": "a measured one from the Crystallography Open Database"}, "notes_on_the_results": {"notes": ["Band gap with the coupling: 3.02 eV, indirect, from a point near k = (0.44, 0.4, −0.13) to a point near k = (0.02, 0.19, 0), against 3.05 eV without it. At the valence edge's k-point the direct gap is only 41 meV wider. Here k is in the reciprocal axes of the conventional cell.", "Without the coupling, neither edge is a threefold level that lies clear of the other bands, so no split-off energy is given."]}, "run_times": {"this_calculation": ["r²SCAN+SOC single point with band energies (46 atoms, 15 k-points, with a search for the band edges over many further k-points): 57 s on 16 vCPUs (Intel Xeon)."]}}